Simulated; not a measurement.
{"formula": "Mg2Rh5GaP2", "space_group": "P4/mbm", "property": "Bader charges", "method": {"name": "r²SCAN, with Bader's analysis of the density", "program": "our DFT code", "known_error": "In our tests on over 100 crystals, our DFT code's and VASP's mean charges of an element differed by 0.01 e in the median, and by about 0.3 e at most, in perchlorates, where our DFT code's match a calculation with all the electrons."}, "notes": ["A Bader charge is not an oxidation state: in a salt it's usually smaller, and in an alloy it also counts how the atoms share the space.", "Our own script averages the atoms' charges, and gives any maximum of the density on a bond between two like atoms of a non-metal or metalloid to those atoms.", "Electrons between the atoms, as in an electride, count as an atom's unless the density has a maximum there."], "values": {"mean_charges_e": {"Mg": 1.66, "Rh": -0.63, "Ga": 0.37, "P": -0.28}, "mean_basin_volumes_Å3": {"Mg": 5.5, "Rh": 18.5, "Ga": 13.4, "P": 13.3}}, "structure": {"cell": {"a": 9.303, "c": 3.324}, "sites": [["Mg", "4g", 0.1717, 0.6717, 0], ["Rh", "2c", 0, 0.5, 0.5], ["Rh", "8j", 0.0734, 0.2092, 0.5], ["Ga", "2a", 0, 0, 0], ["P", "4g", 0.3704, 0.8704, 0]], "relaxed_in": "r²SCAN", "starting_structure": "a calculated one from the Alexandria database"}, "ground_state": {"method": "r²SCAN", "program": "our DFT code", "energy_above_hull_meV_per_atom": 42, "magnetic_order": "none"}, "run_times": {"this_property": ["Our DFT code, r²SCAN single point with Bader charges (20 atoms, 324 k-points): 34 s on 16 vCPUs (Intel Xeon)."]}}